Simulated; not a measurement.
{"formula": "C15H15ClF3NO3S", "space_group": "P-1", "property": "Bader charges", "method": {"name": "r²SCAN+rVV10, with Bader's analysis of the density", "program": "our DFT code", "known_error": "In our tests on over 100 crystals, our DFT code's and VASP's mean charges of an element differed by 0.01 e in the median, and by about 0.3 e at most, in perchlorates, where our DFT code's match a calculation with all the electrons."}, "notes": ["Sites are numbered by element in the order of the structure's list, and are given only where an element's atoms differ by 0.05 e or more.", "A Bader charge is not an oxidation state: in a salt it's usually smaller, and in an alloy it also counts how the atoms share the space.", "Our own script averages the atoms' charges, and gives any maximum of the density on a bond between two like atoms of a non-metal or metalloid to those atoms.", "The remaining notes are on the crystal's structure and ground state.", "In a crystal of molecules, the gap in r²SCAN+rVV10 was typically 35 to 45% narrower than by G₀W₀ in our tests."], "values": {"mean_charges_e": {"C": 0.37, "H": 0.09, "O": -1.2, "N": -1.33, "S": 0.32, "Cl": -0.23, "F": -0.68}, "charges_of_unlike_sites_e": {"C1": 0.0, "C2": 0.03, "C3": -0.29, "C4": -0.03, "C5": -0.08, "C6": 0.0, "C7": 0.04, "C8": 0.02, "C9": 0.43, "C10": 0.07, "C11": 1.87, "C12": 1.51, "C13": 1.62, "C14": 0.48, "C15": -0.19, "H1": 0.16, "H2": 0.07, "H3": 0.01, "H4": 0.04, "H5": 0.03, "H6": 0.05, "H7": 0.02, "H8": 0.04, "H9": 0.12, "H10": 0.05, "H11": 0.03, "H12": 0.48, "H13": 0.08, "H14": 0.05, "H15": 0.16, "O1": -1.24, "O2": -1.15, "O3": -1.22}, "mean_basin_volumes_Å3": {"C": 8.6, "H": 6.2, "O": 16.6, "N": 13.7, "S": 25.3, "Cl": 29.8, "F": 14.8}}, "structure": {"cell": {"a": 7.769, "b": 8.225, "c": 13.119, "alpha": 83.8, "beta": 85.6, "gamma": 76.92}, "sites": [["C", "2i", 0.0598, 0.1299, 0.2226], ["C", "2i", 0.1316, 0.8796, 0.7789], ["C", "2i", 0.1371, 0.3398, 0.5453], ["C", "2i", 0.1665, 0.0549, 0.7723], ["C", "2i", 0.2126, 0.9516, 0.6799], ["C", "2i", 0.2428, 0.7394, 0.8443], ["C", "2i", 0.2784, 0.2112, 0.8941], ["C", "2i", 0.2593, 0.2529, 0.4787], ["C", "2i", 0.284, 0.5287, 0.2408], ["C", "2i", 0.3032, 0.0904, 0.8311], ["C", "2i", 0.4216, 0.2423, 0.9544], ["C", "2i", 0.3985, 0.8826, 0.6444], ["C", "2i", 0.4021, 0.643, 0.3688], ["C", "2i", 0.4349, 0.2524, 0.5018], ["C", "2i", 0.44, 0.3412, 0.5859], ["H", "2i", -0.0048, 0.3538, 0.5483], ["H", "2i", 0.0491, 0.1548, 0.7636], ["H", "2i", 0.07, 0.248, 0.2503], ["H", "2i", 0.1218, 0.1261, 0.1451], ["H", "2i", 0.1354, 0.0267, 0.2716], ["H", "2i", 0.1218, 0.9925, 0.6186], ["H", "2i", 0.1937, 0.7429, 0.9246], ["H", "2i", 0.1839, 0.4921, 0.2958], ["H", "2i", 0.2276, 0.1898, 0.4171], ["H", "2i", 0.2296, 0.6489, 0.1989], ["H", "2i", 0.2335, 0.6192, 0.82], ["H", "2i", 0.2997, 0.8226, 0.5139], ["H", "2i", 0.3323, 0.4328, 0.1885], ["H", "2i", 0.3815, 0.7453, 0.8396], ["H", "2i", 0.4353, 0.0126, 0.8238], ["O", "2i", 0.252, 0.7163, 0.3957], ["O", "2i", 0.4355, 0.5412, 0.2934], ["O", "2i", 0.4714, 0.128, 0.3062], ["N", "2i", 0.4114, 0.8264, 0.5484], ["S", "2i", 0.2295, 0.4253, 0.6339], ["Cl", "2i", 0.0771, 0.3469, 0.9178], ["F", "2i", 0.3829, 0.2225, 0.0567], ["F", "2i", 0.4466, 0.3995, 0.9342], ["F", "2i", 0.4224, 0.8624, 0.0649]], "relaxed_in": "r²SCAN+rVV10", "starting_structure": "a measured one from the Crystallography Open Database"}, "ground_state": {"method": "r²SCAN+rVV10", "program": "our DFT code", "energy_above_hull_meV_per_atom": 281, "magnetic_order": "none"}, "notes_on_the_results": {"notes": ["The basins leave out 5% of the cell, where the density is under 0.001 electrons per bohr³.", "The remaining notes are on the crystal's structure and ground state.", "Its volume ends 11% smaller than in the measured structure from which it began. The calculation leaves out thermal and zero-point expansion."]}, "run_times": {"this_property": ["Our DFT code, r²SCAN+rVV10 single point with Bader charges (78 atoms, 60 k-points): 94 s on 16 vCPUs (Intel Xeon)."]}}